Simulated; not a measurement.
{"formula": "BaNb2O6", "space_group": "Pmma", "property": "point defect", "of": {"defect": "O vacancy", "site": ["O", "4i", 0.0845, 0, 0.7205]}, "method": {"name": "r²SCAN supercell at one k-point, searched from several starting structures in PBEsol, corrected for its size, and set against HSE06's band edges", "program": "VASP 6.6.1, with our DFT code for the band edges and the permittivity, and pydefect 0.10.1 for the correction", "known_error": "Seven anion vacancies' levels were 0.6 eV from measured ones on average; formation energies were 0.5 eV off for Schottky and Frenkel pairs, nearly all in halides, and a like calculation of neutral oxygen vacancies was 0.8 eV off."}, "notes": ["The remaining notes are on the crystal's structure and ground state.", "A real form can lie above another if it is made at high pressure or temperature. DFT can also misrank two forms, as r²SCAN puts rutile above anatase, and hcp Co above bcc.", "The gap in r²SCAN is typically 20 to 30% too narrow, by our tests."], "caution": "Some of these results are doubtful; see the notes after them.", "values": {"stable_charges": null, "transition_levels": null, "formation_energy_with_fermi_level_at_valence_band_top_eV": null, "formation_energy_with_fermi_level_in_mid_gap_eV": null}, "structure": {"cell": {"a": 10.503, "b": 3.924, "c": 6.163}, "sites": [["Ba", "2e", 0.25, 0, 0.1831], ["Nb", "4j", 0.0774, 0.5, 0.7147], ["O", "2b", 0, 0.5, 0], ["O", "2f", 0.25, 0.5, 0.8437], ["O", "4i", 0.0845, 0, 0.7205], ["O", "4j", 0.1077, 0.5, 0.3969]], "relaxed_in": "r²SCAN", "starting_structure": "a calculated one from the Materials Project"}, "ground_state": {"method": "r²SCAN", "program": "our DFT code", "energy_above_hull_meV_per_atom": 36, "magnetic_order": "none"}, "notes_on_the_results": {"notes": ["By its imaginary polar vibration the perfect crystal would distort at 0 K, and these numbers are for the undistorted form.", "Charges from +2 to 0 were calculated, in a supercell of 72 atoms whose images lie 10.0 Å apart. There, at one mean-value k-point, away from Γ, VASP relaxed eight defect structures with PBEsol, and then, with r²SCAN, the best at each charge that the defect held. A relaxation stops, often at its first step in the second functional, once it is predicted to gain under 4 meV more in the first or 8 meV in the second, and that gain is counted. One that runs out of steps may have up to 50 meV left. The size correction (after Kumagai and Oba) uses a static permittivity taken as over 200. In our DFT code's perturbation theory with r²SCAN a polar vibration is imaginary, at 208i cm⁻¹, so the crystal has no static permittivity of its own, and that vibration is taken as real and very soft. Of two sites it is on the one that is lowest at a charge of +2, by 0.41 eV in PBEsol. Its other charges were started only there, and on another site its levels may differ. Of the four sites that O has, only three were calculated.", "In our DFT code's perturbation theory with r²SCAN a polar vibration at Γ is imaginary, at 208i cm⁻¹, so the crystal would distort, unless zero-point motion or heat holds it. The numbers below are for its undistorted form, and may include some of that distortion's gain. Any correction for the cell's size uses a stand-in for its permittivity. So they are printed only as calculated, and, whatever is said below, none counts as a value.", "The band edges are HSE06's, by our DFT code, 3.3 eV apart. Aligned by the mean electrostatic potential, HSE06's valence-band top lies 0.70 eV below r²SCAN's, and its conduction-band bottom 0.27 eV above r²SCAN's, whose gap is 2.30 eV with the supercell's settings. Unless it is said below, a deep level stays put while those edges move, so its depth changes by that edge's shift.", "The defect's levels aren't settled, since at a charge of +1 and 0 the whole cell rearranged. Started from the same rearrangement, the perfect supercell falls by 0.96 eV in PBEsol, so at the search's rough settings the crystal itself isn't stable.", "The study goes on without counting those runs of the defect, so none of the numbers below is settled. That leaves no calculated state at a charge of +1 and 0, though one there may be stable. It may lie far lower, so any formation energy below may be far too high, and any charge beyond those that were calculated is a guess. Started from the distortion around one of the defect's states, the perfect supercell falls by 0.95 eV in PBEsol, and each state's energy may hold a gain of that kind. As the Fermi level rises through the gap, the defect's charge goes from +2 to +1, then 0. (+2/+1) isn't settled: at a charge of +1, a state that holds its electron may be missing. (+1/0) isn't settled: at a charge of +1, a state that holds its electron may be missing. It isn't known whether the defect can turn negative.", "At a charge of +2, its 2 nearest Nb (at first 1.96 Å away) move about 0.2 Å outwards.", "Formation energy, not settled: −2.61 eV with the Fermi level in mid-gap (−5.87 eV at the valence-band top and 0.66 eV or less at the conduction-band bottom), under the conditions of growth that favour the defect most, with a chemical potential, counted from the element at 0 K, of −2.79 eV for O, in equilibrium with solid BaNb₅O₁₃ (structure by analogy) and solid Ba₃Nb₅O₁₅ from the Materials Project. Under the conditions that favour it least, it costs 1.69 eV more. Where the energy is below zero, the defect would form until it had moved the Fermi level.", "At a charge of +1 and 0 at least one starting structure didn't settle, or rearranged the whole cell, and is left out. It didn't settle on every site, so a lower one may have been missed.", "These further numbers aren't settled. With a calculated band mass of 0.67 free-electron masses, a hydrogen-like model would bind the electron at a charge of +1 by under 0.01 eV.", "The remaining notes are on the crystal's structure and ground state.", "The crystal lies 36 meV per atom above another structure of this formula, a measured one (COD 1534920) in space group P2_1/c."]}, "run_times": {"this_property": ["Our DFT code, r²SCAN single point (18 atoms, 40 k-points): 6 s on 4 vCPUs (AMD EPYC).", "Our DFT code, HSE06 single point with band energies (18 atoms, 48 k-points, bands at 1 k-point): 70 s on 16 vCPUs (AMD EPYC).", "Our DFT code, r²SCAN single point with band energies (18 atoms, 96 k-points, bands at 4 k-points): 14 s on 4 vCPUs (AMD EPYC).", "Our DFT code, r²SCAN DFPT Γ-point phonons, permittivity and Born charges with their ground state (18 atoms, 60 k-points, further k-points of its own for the field's response): 52 s on 16 vCPUs (AMD EPYC).", "pydefect, finite-size charge corrections, 10 runs: 2 to 5 s each on 4 vCPUs (AMD EPYC), summing to 28 s.", "Its runs, timed or not, include those on the perfect crystal, and any on an element, but not those behind its hull of competing phases."]}}